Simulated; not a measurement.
{"formula": "TaRhPt4", "space_group": "C2/m", "property": "Bader charges", "method": {"name": "r²SCAN, with Bader's analysis of the density", "program": "our DFT code", "known_error": "In our tests on over 100 crystals, our DFT code's and VASP's mean charges of an element differed by 0.01 e in the median, and by about 0.3 e at most, in perchlorates, where our DFT code's match a calculation with all the electrons."}, "notes": ["Sites are numbered by element in the order of the structure's list, and are given only where an element's atoms differ by 0.05 e or more.", "A Bader charge is not an oxidation state: in a salt it's usually smaller, and in an alloy it also counts how the atoms share the space.", "Our own script averages the atoms' charges, and gives any maximum of the density on a bond between two like atoms of a non-metal or metalloid to those atoms.", "Electrons between the atoms, as in an electride, count as an atom's unless the density has a maximum there.", "The values leave out spin–orbit coupling."], "values": {"mean_charges_e": {"Ta": 1.82, "Rh": 0.01, "Pt": -0.46}, "charges_of_unlike_sites_e": {"Pt1": -0.53, "Pt2": -0.39}, "mean_basin_volumes_Å3": {"Ta": 11.7, "Rh": 14.1, "Pt": 16.4}}, "structure": {"cell": {"a": 4.832, "b": 8.393, "c": 4.795, "beta": 109.83}, "sites": [["Ta", "2a", 0, 0, 0], ["Rh", "2d", 0, 0.5, 0.5], ["Pt", "4g", 0, 0.3359, 0], ["Pt", "4h", 0, 0.1644, 0.5]], "relaxed_in": "r²SCAN", "starting_structure": "a calculated one from the Alexandria database"}, "ground_state": {"method": "r²SCAN", "program": "our DFT code", "energy_above_hull_meV_per_atom": 43, "magnetic_order": "none"}, "run_times": {"this_property": ["Our DFT code, r²SCAN single point with Bader charges (6 atoms, 972 k-points): 36 s on 4 vCPUs (AMD EPYC)."]}}